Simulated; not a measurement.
{"material": "amorphous Zn₆₂In₁₇Ge₁₅Ga₆ oxide", "nominal_atomic_percent": {"Ga": 2.65, "Ge": 6.62, "In": 7.51, "O": 55.85, "Zn": 27.37}, "how_its_cells_were_made": "The learned potential PET-MAD-S 1.6 cooled 6 melts of about 99 atoms (starting temperature 2400 to 3000 K) at 53 to 67 K/ps, with its pressure corrected to DFT's, to 45% of their starting temperature, and then to 300 K in a few ps. VASP, in r²SCAN+rVV10 without spin, then relaxed each glass's atoms and volume at 0 K. Springs kept the hot anions from pairing. So fast a quench leaves more disorder than a real glass has, and the composition may really crystallise or unmix.", "cell": "Number 4 of 6. One cell's values scatter about the glass's.", "atoms_in_the_cell": {"Ga": 2, "Ge": 7, "In": 8, "O": 57, "Zn": 28}, "structure": {"method": "A learned potential's quench, last relaxed in r²SCAN+rVV10 by our DFT code.", "cubic_cell_side_angstrom": 10.731, "positions_angstrom": {"Ga": [[2.64, 3.33, 8.78], [2.15, 8.37, 1.26]], "Ge": [[5.49, 2.71, 6.74], [3.36, 3.08, 2.94], [8.01, 6.27, 9.57], [1.76, 0.24, 9.01], [5.94, 6.21, 1.51], [10.0, 1.56, 10.47], [1.77, 9.56, 5.32]], "In": [[4.61, 8.27, 5.97], [2.63, 5.51, 0.49], [0.31, 6.6, 6.57], [8.99, 1.17, 4.21], [2.91, 4.89, 5.95], [4.96, 0.38, 8.78], [6.8, 8.91, 3.51], [6.92, 1.36, 1.21]], "O": [[9.63, 5.3, 2.48], [6.68, 2.08, 7.98], [1.24, 5.76, 4.75], [3.32, 9.83, 1.31], [4.07, 6.4, 4.98], [7.45, 6.28, 0.51], [6.36, 10.42, 2.14], [4.35, 3.83, 9.17], [3.13, 9.9, 9.17], [1.94, 7.43, 10.32], [5.68, 7.84, 1.99], [9.62, 2.59, 9.11], [1.07, 0.42, 7.44], [5.65, 9.87, 7.17], [6.41, 5.35, 2.93], [10.19, 0.06, 2.84], [9.37, 1.76, 6.11], [2.1, 6.02, 7.49], [6.11, 9.68, 9.94], [7.65, 7.63, 8.57], [7.3, 3.29, 0.37], [4.55, 7.18, 8.0], [7.81, 10.24, 4.93], [7.91, 2.35, 2.86], [6.54, 7.68, 5.33], [1.57, 4.34, 9.9], [7.53, 4.7, 5.07], [8.65, 7.88, 3.15], [2.98, 6.9, 1.95], [5.12, 1.44, 10.66], [7.26, 5.0, 8.54], [8.57, 9.97, 7.77], [0.39, 0.14, 10.22], [3.3, 3.2, 4.68], [4.99, 3.04, 2.29], [1.88, 3.24, 7.07], [4.81, 5.45, 0.39], [9.69, 5.86, 9.85], [4.16, 1.66, 7.24], [0.38, 8.34, 1.81], [5.07, 4.4, 6.59], [2.7, 8.81, 6.57], [4.88, 9.73, 4.38], [0.1, 2.82, 4.11], [6.11, 2.09, 5.23], [2.66, 1.51, 2.37], [2.19, 0.43, 4.78], [9.08, 6.9, 5.94], [8.59, 0.52, 0.08], [9.22, 8.43, 0.03], [2.24, 4.24, 2.23], [2.2, 8.77, 3.8], [2.47, 1.71, 9.7], [0.06, 9.17, 5.45], [0.4, 8.14, 8.06], [10.12, 4.66, 7.12], [10.4, 2.49, 1.14]], "Zn": [[6.53, 3.43, 3.73], [8.84, 3.72, 1.71], [8.58, 6.1, 4.09], [2.55, 7.77, 8.37], [7.71, 3.2, 9.23], [10.65, 4.39, 8.96], [5.23, 3.48, 0.2], [8.16, 1.01, 7.27], [0.02, 7.61, 9.85], [8.09, 9.51, 9.63], [9.96, 9.85, 1.12], [10.72, 3.1, 6.09], [2.58, 6.85, 3.78], [5.07, 5.4, 8.36], [9.3, 7.02, 1.48], [10.32, 8.87, 3.58], [3.44, 10.36, 3.27], [5.99, 0.16, 5.47], [10.42, 9.78, 7.33], [8.29, 5.2, 6.74], [5.23, 9.39, 0.91], [5.85, 8.37, 8.59], [8.04, 8.55, 6.36], [3.36, 0.98, 0.62], [0.71, 1.61, 2.69], [0.53, 4.57, 3.34], [5.92, 5.82, 4.88], [2.56, 1.73, 6.05]]}}, "density": {"method": "The volume that VASP's r²SCAN+rVV10 gave after the learned potential's quench.", "known_error": "It was 4% from the measured density (root mean square) in 45 oxide glasses and dense films.", "g_per_cm3": 5.79}, "thermal_conductivity": {"method": "Calculated by the harmonic theory of Allen and Feldman, in r²SCAN+rVV10 without spin, by our plane-wave PAW DFT code. That relaxed the cell's atoms again at its volume, to 0.003 eV/Å, and found its force constants by perturbation theory, at 500 eV and Γ. They were interpolated to 4×4×4 wavevectors, with the long-ranged forces of the Born charges. A mode's diffusivity sums its couplings to the others by the heat flux, and we gave that sum's delta function a Gaussian's standard deviation of 0.93 meV, which is four spacings of the lower half of the modes. The modes have Bose–Einstein statistics, and the structure is frozen at every temperature. Anharmonicity, the long free paths of sound waves, any electrons' heat and a film's interfaces are left out.", "known_error": "It usually reads low, and it failed its check on films. For about 55 bulk oxide glasses at room temperature, it gave a median 0.8 of the measured value, and 0.65 to 1.1 for eight in ten. About a quarter of those were measured as diffusivities, which we multiplied by our own heat capacities. For 19 oxide and nitride films the median was 0.8 too, but that range was 0.5 to 1.6, and it predicted the changes between one laboratory's films no better than assuming none. In–Zn and In–Ga–Zn oxides read 0.45 to 0.75, and no oxide of Hf or Zr could be checked. Other temperatures are nearly unchecked, and the cold values can be much lower still, as Si₃N₄'s was at 100 K.", "cautions": ["Some of these results are doubtful; see the notes after them."], "at_300_k_w_per_m_k": 0.781, "along_x_y_and_z_at_300_k_w_per_m_k": [0.774, 0.788, 0.78], "by_temperature_w_per_m_k": {"100 K": 0.478, "150 K": 0.608, "200 K": 0.691, "250 K": 0.744, "300 K": 0.781, "400 K": 0.824, "500 K": 0.847, "600 K": 0.861}, "notes_on_the_results": {"cautions": ["In this cell, the Bragg reflections are near or over our limit for a glass, so there may be some crystalline order."]}}, "dielectric_response": {"method": "Perturbation theory in r²SCAN+rVV10 by our DFT code, on a shifted 2×2×2 mesh, with the ions' part from the harmonic modes at Γ. One soft mode can dominate that part in a cell.", "known_error": "These weren't themselves checked against measurements. In 356 oxide cells both constants were a median 2% above those of a method in VASP, whose static constant erred by about 25% against measured oxides. That one was 1.6 to 1.8 times too high for five of nine films with much La or Zr, and only 0.4 to 0.6 of the four highest measured constants, those of Nb₂O₅, SrTa₂O₆, LaLuO₃ and a bismuth borate.", "electronic_dielectric_constant": 4.08, "static_dielectric_constant": 14.9, "mean_born_charges_e": {"Ga": 2.91, "Ge": 3.3, "In": 3.19, "O": -2.02, "Zn": 2.16}}, "run_times": ["r²SCAN+rVV10 relaxation, perturbation theory with a field and Allen–Feldman sums in our DFT code (102 atoms): 604 s on 16 vCPUs (AMD EPYC)."]}